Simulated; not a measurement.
{"formula": "TlSnPS4", "space_group": "Pna2_1", "property": "band gap under pressure", "method": {"name": "r²SCAN+rVV10, from cells of slightly less and more volume with the shape and atoms relaxed, at 0 K", "program": "dft", "known_error": "In our tests of r²SCAN on nine mostly stiff crystals without moments, the gap's dE/d ln V was on average 1.0 eV from the measured one and its dE/dP 7 meV per GPa, though a soft crystal's error per GPa can be many times that."}, "notes": ["The slopes leave out spin–orbit coupling, which can change them.", "The remaining notes are on the crystal's structure and ground state.", "The gap in r²SCAN+rVV10 is typically 20 to 30% too narrow, by our tests.", "With spin–orbit coupling a gap in r²SCAN+rVV10 is usually too narrow, so it needn't be nearer the real one than the gap without."], "structure": {"cell": {"a": 11.819, "b": 8.809, "c": 6.629}, "sites": [["Tl", "4a", 0.1038, 0.1349, 0], ["Sn", "4a", 0.1312, 0.6176, 0.0454], ["P", "4a", 0.1588, 0.3729, 0.4798], ["S", "4a", 0.0463, 0.1947, 0.4943], ["S", "4a", 0.07, 0.5736, 0.4576], ["S", "4a", 0.2374, 0.849, 0.7389], ["S", "4a", 0.2426, 0.8706, 0.2331]], "relaxed_in": "r²SCAN+rVV10", "starting_structure": "a calculated one from the Materials Project"}, "values": {"gap_slope_with_pressure_meV_per_GPa": -184, "gap_slope_with_log_volume_eV": 4.4, "least_direct_gap_slope_with_log_volume_eV": 4.4, "hydrostatic_bulk_modulus_GPa": 23.9}, "ground_state": {"method": "r²SCAN+rVV10", "program": "dft", "energy_above_hull_meV_per_atom": 2, "band_gap_eV": 1.75, "band_gap_with_spin_orbit_eV": 1.62, "magnetic_order": "none"}, "notes_on_the_results": {"notes": ["With 2% less and more volume (steps of 0.02 in ln V), and the shape and atoms relaxed, the pressure changes by +0.51 and −0.45 GPa, which is a bulk modulus of 23.9 GPa. Each 1% of volume changes a by 0.36%, b by 0.28% and c by 0.37%.", "The r²SCAN+rVV10 gap changes by −89 meV when squeezed and by +88 meV when stretched, so dE/d ln V is 4.40 eV and dE/dP is −184.2 meV per GPa.", "The gap stays direct, so the least direct gap has nearly the same slope."]}, "run_times": {"this_property": ["r²SCAN+rVV10 relaxation in a fixed cell, 8 runs (28 atoms, 72 k-points): from 18 s (1 step) to 73 s (8 steps) on 16 vCPUs (AMD EPYC), summing to 6.1 min.", "r²SCAN+rVV10 single point with band energies, 3 runs (28 atoms, 18 k-points, bands at 33 k-points): 19 to 20 s each on 16 vCPUs (AMD EPYC), summing to 58 s.", "Together these used 1.9 vCPU-hours."]}}